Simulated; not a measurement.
{"formula": "Cd3BeTe4", "space_group": "P-43m", "property": "point defect", "of": {"defect": "I on Te's site"}, "method": {"name": "HSE06 supercell at one k-point, with the atoms held where r²SCAN+rVV10 left them after a search in PBEsol, and corrected for its size", "program": "VASP 6.6.1, with our DFT code for the band gap and the permittivities, and pydefect 0.10.1 for the correction"}, "notes": ["Charges from +1 to −1 were calculated, in a supercell of 48 atoms whose images lie 10.9 Å apart. There, at one mean-value k-point, away from Γ, VASP relaxed twelve defect structures with PBEsol, and then, with r²SCAN+rVV10, the best at each charge that the defect held. A relaxation stops, often at its first step in the second functional, once it is predicted to gain under 4 meV more in the first or 8 meV in the second, and that gain is counted. One that runs out of steps may have up to 50 meV left. The size correction (after Kumagai and Oba) uses a static permittivity of 10.2.", "Only the nearest neighbours are listed, so longer bonds may be left out.", "The remaining notes are on the crystal's structure and ground state.", "The gap in r²SCAN+rVV10 is typically 20 to 30% too narrow, by our tests.", "With spin–orbit coupling a gap in r²SCAN+rVV10 is usually too narrow, so it needn't be nearer the real one than the gap without."], "caution": "Some of these results are doubtful; see the notes after them.", "values": {"host_band_gap_eV": 2.1, "stable_charges": [1, -1], "further_charges_may_be_stable": true, "transition_levels": [{"charges": "+1/-1", "above_valence_band_eV": 2.06, "below_conduction_band_eV": 0.04}]}, "structure": {"cell": {"a": 6.294}, "sites": [["Cd", "3c", 0, 0.5, 0.5], ["Be", "1a", 0, 0, 0], ["Te", "4e", 0.2278, 0.2278, 0.2278]], "relaxed_in": "r²SCAN+rVV10", "starting_structure": "a calculated one, made by putting other elements into a structure from the Materials Project or the Crystallography Open Database and relaxing it with the learned potential PET-OMat"}, "ground_state": {"method": "r²SCAN+rVV10", "program": "our DFT code", "energy_above_hull_meV_per_atom": 30, "magnetic_order": "none"}, "notes_on_the_results": {"notes": ["VASP then ran HSE06 on three of the defect's structures and on the perfect cell, with the atoms held. Those are the states that were stable in r²SCAN or might become so, and the hybrid hasn't tested any other charge. The valence-band top is the perfect cell's highest level, moved by r²SCAN's step from its k-point to the true top, and the gap of 2.1 eV is HSE06's by our DFT code. These values leave out spin–orbit coupling, which narrows the ground state's gap by 0.26 eV.", "As the Fermi level rises through the gap, the defect's charge goes from +1 to −1. (+1/−1) lies 2.06 eV above the valence-band top and 0.04 eV below the conduction-band bottom. It takes more than one electron at once, but there the charge 0 lies 0.02 eV higher by a hydrogen-like estimate, so near that a negative U isn't shown.", "Counting from the valence-band top, the study from r²SCAN+rVV10's energies, in the same gap, has (+1/−1) at 1.91 eV.", "At a charge of +1, it has 1 Be at 2.60 Å and 3 Cd at 3.07 Å, where Te had 1 Be at 2.48 Å and 3 Cd at 2.82 Å. At a charge of −1, it has 1 Be at 2.38 Å and 3 Cd at 2.95 to 3.31 Å, where Te had 1 Be at 2.48 Å and 3 Cd at 2.82 Å, and lies 0.7 Å off the site, and one Cd atom has moved 1.4 Å off its site.", "The level (+1/−1) lies so near the conduction-band bottom that the charge −1 may not be stable."], "on_the_method": {"known_error": "Twenty donors' levels were 0.13 eV from measured ones on average, but the eight deeper than 0.1 eV were 0.3 off and the worst 1.2."}}, "run_times": {"this_property": ["Our DFT code, r²SCAN single point, 2 runs (8 atoms): 6 s (54 k-points) and 12 s (256 k-points) on 4 vCPUs (AMD EPYC).", "Our DFT code, r²SCAN single point with band energies, 2 runs (8 atoms, 54 k-points): 6 s (bands at 8 k-points) and 7 s (bands at 19 k-points) on 4 vCPUs (AMD EPYC).", "Our DFT code, HSE06 single point with band energies (8 atoms, 54 k-points, bands at 2 k-points): 37 s on 16 vCPUs (AMD EPYC).", "Our DFT code, r²SCAN single point with band energies (8 atoms, 5×5×5 k-mesh, bands at 4 k-points): 9 s on 4 vCPUs (AMD EPYC).", "Our DFT code, r²SCAN DFPT Γ-point phonons, permittivity and Born charges with their ground state (8 atoms, 54 k-points, 6×6×6 k-mesh for the density and further k-points of its own for the field's response): 1.8 min on 4 vCPUs (AMD EPYC).", "pydefect, finite-size charge corrections, 14 runs: 2 to 4 s each on 4 vCPUs (AMD EPYC), summing to 41 s.", "Its runs, timed or not, include those on the perfect crystal, and the semilocal search for the defect's structures."]}}